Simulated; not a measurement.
{"reaction": "GeMe3(SiCl3) → GeMe3 + SiCl3", "what": "Loss of SiCl3 from trimethyl(trichlorosilyl)germane as a radical, in the gas", "ligands": {"Me": "methyl", "SiCl3": "trichlorosilyl"}, "about": "Each species is calculated as one uncharged molecule in vacuum, in its lowest form found, whatever its form in a real solid, liquid or vapour. Molecules are chosen to fill series, and some have never been made.", "series": ["Loss of SiCl3 from MMe3(SiCl3) as a radical, in the gas", "Loss of X from GeMe3X as a radical, in the gas"], "method": {"program": "The DFT code, in Gaussian basis sets, with all electrons and scalar relativity (X2C).", "structures": "Shapes, conformers and spins were searched with the learned potential OrbMol-v2. The lowest few of each spin were then relaxed in PBE0-D3(BJ), which also gave the harmonic vibrations. That used x2c-TZVPPall on C and H, and the energies' basis on other atoms.", "energies": "Single points on those structures, each with a search for lower electronic states, in x2c-TZVPPall (quadruple zeta from K on) with added diffuse functions, and with no counterpoise correction. Open shells are unrestricted, and so is a singlet where that lowers it. Each species has the spin that is lowest in ωB97M-V, which is the main method. ωB97M(2) is a double hybrid.", "CCSD(T)": "On restricted Hartree–Fock orbitals, in x2c-TZVPPall, plus MP2's change on going to x2c-QZVPPall with added diffuse functions. Hf to Hg instead have cc-pwCVTZ-PP and cc-pwCVQZ-PP, with core potentials. The valence is correlated, with any shells just under it, and the rest is frozen. It isn't extrapolated to a complete basis.", "thermal_terms": "An ideal gas at 1 bar, of rigid rotors with PBE0-D3(BJ)'s unscaled harmonic vibrations. The entropy of modes under about 100 cm⁻¹ is damped by Grimme's formula. Only one conformer counts, so entropies and free energies of floppy molecules are rough. All the methods share these terms, and the spin–orbit shift.", "charges_and_bond_orders": "Intrinsic charges and spin populations come from the DFT code's own form of intrinsic atomic orbitals, and bond orders are Wiberg–Mayer indices in similar orbitals.", "spin_orbit_coupling": "Only degenerate radicals' first-order lowering is counted, from their PBE0 orbitals, or for a free atom from the DFT code's built-in PBE atom."}, "check_against_measurements": "On 36 measured main-group bond enthalpies (nearly all to H, halogens or alkyls, and none of them to Ga or In), ωB97M-V is off by a mean of 10 kJ/mol (3.1%), and passes the marks that were set beforehand. Its changes between like molecules are 18% off, and 40 of the 40 clear ones have the right sign. The other methods' mean errors are PBE0-D3(BJ) 4.7% on 39, r²SCAN-D4 5.4% on 39, ωB97M(2) 3.3%, CCSD(T) 3.3% on 38. Cases that the two ωB97M functionals were probably fitted to don't count for those.", "check_of_the_search": "Of 139 random reactions that were searched again, with 2.5 times the effort and other random starts, 0 of 263 species and 2 of 32 saddles came out over 4 kJ/mol lower. The largest fall in a barrier was 41 kJ/mol (13%). The reaction enthalpies moved by a mean of 0.1 kJ/mol (0.04%). That leaves out 1 whose repeat hadn't ended.", "products_less_reactants": {"enthalpy_at_298_K_kJ_per_mol": {"ωB97M-V": 325.2, "PBE0-D3(BJ)": 316.1, "r²SCAN-D4": 300.7, "ωB97M(2)": 331.0, "CCSD(T)": 329.3}, "agreement": "The 5 values agree on its sign. They span 30 kJ/mol, or 9% of ωB97M-V's.", "its_parts_kJ_per_mol": {"ωB97M-V electronic energy": 333.4, "spin–orbit shift": 0.0, "PBE0-D3(BJ) zero-point energy": -7.4, "heating to 298 K": -0.8}, "PBE0-D3(BJ)_entropy_at_298_K_J_per_mol_K": 184, "ωB97M-V_Gibbs_energy_at_1_bar_kJ_per_mol": {"298 K": 270, "500 K": 231, "700 K": 192}, "D3(BJ)_dispersion's_part_of_PBE0's_value_kJ_per_mol": 18.1}, "the_broken_bond_in_PBE0-D3(BJ)": {"ligand": "SiCl3", "distances_Å": {"Ge–Si": 2.375}, "bond_order": 0.85, "relaxed_force_constant_N_per_m": 157, "ligand's_intrinsic_charge_e": -0.09, "ligand's_Bader_charge_e": -0.22, "electronic_energy_to_part_the_unrelaxed_fragments_kJ_per_mol": 326, "their_relaxation_afterwards_kJ_per_mol": {"the rest": -1, "the ligand": -2}}, "ceilings_on_the_rate": {"method": "A rough ceiling, as no path was searched: the equilibrium constant, times the rate at which the two products would rejoin if every collision of hard spheres 5 Å across did so, and at most kT/h. A barrier to rejoining, a change of spin or the need to line up makes the real rate lower, perhaps by powers of ten. It's the forward rate alone, in the high-pressure limit, so a small molecule at a reactor's pressure can be far slower, and a surface far faster. The rates aren't checked against measurements, and an error of 10 kJ/mol changes one 8-fold at 300 °C. The methods share their entropies, whose error can be tenfold too, and isn't in the spread.", "200 °C": {"log10_of_the_rate_per_s": {"ωB97M-V": -16.4, "PBE0-D3(BJ)": -15.4, "r²SCAN-D4": -13.7, "ωB97M(2)": -17.0, "CCSD(T)": -16.9}, "spread_across_methods_in_powers_of_ten": 3.3, "in_ωB97M-V": {"set_by": "the products' parting", "ΔH_kJ_per_mol": 323, "log10_of_the_prefactor_of_exp(−ΔH/RT)_per_s": 19.3}}, "300 °C": {"log10_of_the_rate_per_s": {"ωB97M-V": -10.1, "PBE0-D3(BJ)": -9.3, "r²SCAN-D4": -7.9, "ωB97M(2)": -10.6, "CCSD(T)": -10.5}, "spread_across_methods_in_powers_of_ten": 2.8, "in_ωB97M-V": {"set_by": "the products' parting", "ΔH_kJ_per_mol": 321, "log10_of_the_prefactor_of_exp(−ΔH/RT)_per_s": 19.2}}, "400 °C": {"log10_of_the_rate_per_s": {"ωB97M-V": -5.7, "PBE0-D3(BJ)": -5.0, "r²SCAN-D4": -3.8, "ωB97M(2)": -6.1, "CCSD(T)": -6.0}, "spread_across_methods_in_powers_of_ten": 2.4, "in_ωB97M-V": {"set_by": "the products' parting", "ΔH_kJ_per_mol": 320, "log10_of_the_prefactor_of_exp(−ΔH/RT)_per_s": 19.1}}}, "species": [{"species": "GeMe3(SiCl3)", "name": "trimethyl(trichlorosilyl)germane", "formula": "C3H9Cl3GeSi", "spin": "singlet", "starts_relaxed": {"by the learned potential": 16, "by DFT, until clearly higher": 1}, "in_PBE0-D3(BJ)": {"bonds_to_the_centre": [{"ligand": "Me", "count": 3, "distances_Å": {"Ge–C": 1.949}, "bond_order": 0.93, "relaxed_force_constant_N_per_m": 256, "ligand's_intrinsic_charge_e": -0.22}, {"ligand": "SiCl3", "count": 1, "distances_Å": {"Ge–Si": 2.375}, "bond_order": 0.85, "relaxed_force_constant_N_per_m": 157, "ligand's_intrinsic_charge_e": -0.09}], "angles_degrees": {"C–Ge–C": [111], "C–Ge–Si": [107, 108]}, "centre's_charge_e": {"intrinsic": 0.73, "Bader": 1.28}, "dipole_moment_D": 3.01, "highest_filled_level_eV": -7.8, "orbital_gap_eV": 7.4, "zero_point_energy_kJ_per_mol": 305.7, "entropy_at_298_K_J_per_mol_K": 491, "strongest_harmonic_infrared_bands_[cm⁻¹,km/mol]": [[535, 98], [569, 228], [615, 72], [852, 174], [1261, 22]], "atoms_Å": "Ge 0.000 0.000 0.000; C -1.157 -1.504 0.443; H -2.122 -1.400 -0.054; H -1.319 -1.538 1.521; H -0.699 -2.442 0.128; C -0.823 1.697 0.491; H -0.975 1.731 1.571; H -0.182 2.529 0.200; H -1.788 1.807 -0.003; C 1.760 -0.195 0.813; H 1.662 -0.199 1.900; H 2.408 0.632 0.522; H 2.222 -1.130 0.499; Cl -1.500 0.145 -3.340; Si 0.297 0.003 -2.356; Cl 1.457 1.584 -2.968; Cl 1.215 -1.718 -3.001"}}, {"species": "GeMe3", "name": "trimethylgermanium", "formula": "C3H9Ge", "spin": "doublet", "⟨S²⟩_in_ωB97M-V": 0.751, "starts_relaxed": {"by the learned potential": 16, "by DFT, until clearly higher": 1}, "in_PBE0-D3(BJ)": {"bonds_to_the_centre": [{"ligand": "Me", "count": 3, "distances_Å": {"Ge–C": 1.962}, "bond_order": 0.94, "relaxed_force_constant_N_per_m": 238, "ligand's_intrinsic_charge_e": -0.24}], "angles_degrees": {"C–Ge–C": [110]}, "centre's_charge_e": {"intrinsic": 0.71, "Bader": 1.12}, "centre's_intrinsic_spin_population": 0.85, "dipole_moment_D": 0.63, "highest_filled_level_eV": -5.24, "orbital_gap_eV": 3.33, "zero_point_energy_kJ_per_mol": 285.1, "entropy_at_298_K_J_per_mol_K": 354, "strongest_harmonic_infrared_bands_[cm⁻¹,km/mol]": [[592, 64], [840, 120], [3043, 33], [3132, 24], [3158, 20]], "atoms_Å": "Ge 0.000 0.000 0.000; C 1.305 0.403 -1.408; H 0.815 0.469 -2.379; H 1.784 1.363 -1.193; H 2.074 -0.368 -1.454; C -1.364 1.409 0.058; H -0.885 2.368 0.274; H -2.096 1.201 0.838; H -1.881 1.484 -0.898; C 0.912 -0.106 1.733; H 1.391 0.853 1.950; H 1.676 -0.882 1.718; H 0.201 -0.328 2.529"}}, {"species": "SiCl3", "name": "trichlorosilyl radical", "formula": "Cl3Si", "smiles": "Cl[Si](Cl)Cl", "spin": "doublet", "⟨S²⟩_in_ωB97M-V": 0.752}], "run_times": ["search over shapes, conformers and spins, with the learned potential OrbMol-v2, 3 runs (4 to 17 atoms): 11 to 82 s each on 4 vCPUs (AMD EPYC).", "PBE0-D3(BJ) relaxations and vibrations, in the DFT code (17 atoms): 230 s on 8 vCPUs (AMD EPYC).", "single points in four functionals, with PBE0's charges and bond orders, in the DFT code (17 atoms): 136 s on 8 vCPUs (AMD EPYC).", "PBE0-D3(BJ) relaxations and vibrations, in the DFT code, 2 runs (4 to 13 atoms): 67 to 72 s each on 4 vCPUs (AMD EPYC).", "single points in four functionals, with PBE0's charges and bond orders, in the DFT code, 2 runs (4 to 13 atoms): 17 to 63 s each on 4 vCPUs (AMD EPYC).", "CCSD(T) in a triple-zeta basis, and MP2 in a quadruple-zeta one, in the DFT code, 2 runs (13 to 17 atoms): 96 to 457 s each on 16 vCPUs (AMD EPYC).", "CCSD(T) in a triple-zeta basis, and MP2 in a quadruple-zeta one, in the DFT code (4 atoms): 16 s on 8 vCPUs (AMD EPYC).", "PBE0-D3(BJ) single points of the two unrelaxed fragments, in the DFT code (13 atoms): 8 s on 4 vCPUs (AMD EPYC)."]}